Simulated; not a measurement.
{"material": "amorphous Hf₀.₆Y₀.₄O₁.₈ on Si", "family": "amorphous insulators on silicon, germanium and other cubic channels", "design": {"channel": "Si", "host": "Hf", "guest": "Y", "share": 0.4, "nitrogen": 0}, "what": "one periodic stack of amorphous Hf₀.₆Y₀.₄O₁.₈ and Si(001), with two interfaces", "formula": "Hf24Y16O88Si88", "method": "A stack is periodic, with two abrupt interfaces on Si(001), and has no native oxide, interlayer, hydrogen or fixed charge. The insulator has just enough extra anions to take the electrons of the faces' cut bonds. The insulator was melted and quenched between the faces by the learned potential PET-MAD, with every mass set to 25 u, under restraints that keep the channel whole, its back bonds free of anions, the anions apart and the film unpolarised. Then r²SCAN relaxed it for up to about eight steps at one k-point, with the channel's inner planes held, and lined up the two sides by the potentials at their atoms. The insulator's edges are medians over 6 cells of the glass alone, which PET-MAD quenched and r²SCAN relaxed. They are from PBE0 with 1/ε∞ of exact exchange, in one snapshot of PET-MAD's zero-point and 300 K vibrations. The channel's edges are HSE06's at r²SCAN's lattice, with the valence edge raised as spin–orbit coupling raises r²SCAN's. The code is our DFT code, but for the channel's lattice and spin–orbit shift and the glass's ε∞, which are VASP's.", "check_against_measurements": {"summary": "This method failed its check, against internal photoemission from one group on 12 channels and photoemission from seven groups on silicon. Between channels, a change in the insulator's conduction edge over the channel's valence edge was 0.68 eV off (root mean square), where 0.5 was allowed and predicting no change gives 0.70. A change of insulator was 0.69 eV off for electrons, against 0.64, and 0.87 for holes, against 0.92. Without silica, both were about twice as far off as predicting no change. Against internal photoemission, the conduction edges of insulators other than silica lay 0.5 eV too low on silicon, on average, and 0.5 eV too high on germanium. Barriers for holes were 0.7 eV too high on average, and Al₂O₃'s and HfO₂'s on silicon 0.9 to 2.3 eV too high. Nine of the alloy channels weren't compared, SiGe among them. The channel's gap, which the barrier for electrons subtracts, is unchecked, as are the density, the permittivity and the bonds.", "properties": {}}, "caveats": ["The potential feels no long-range field, and it sets where the ions near the interface end up, and so the interface's dipole. Melting eight pairs again in r²SCAN moved their mean barriers by up to 0.7 eV, and the standard errors leave that out.", "A stack has a gap if r²SCAN gives it over 0.3 eV at its one k-point. The others are averaged in, and the mean is unsound if they are the majority.", "By our own rule, a cell is partly crystallised if its cations' strongest Bragg peak is over half a perfect crystal's. Glassy ones have 0.15 to 0.4 of it, and some lie between.", "The hybrid's gaps of these glasses can miss those of real films by about 2 eV either way. Silica's is 9.9 eV against a measured 8.9 (Afanas'ev and Stesmans, 2000)."], "against_photoemission": "This very pair wasn't compared. In the check's HfO₂ on Si, the insulator's conduction edge over the channel's valence edge is 0.65 eV below the median of 3 series of measurements (whose values span 0.1 eV), and the barrier for holes is 1.12 eV above the median of 6 series of measurements (whose values span 0.6 eV). In the check's Hf₀.₇Si₀.₃O₂ on Si, the insulator's conduction edge over the channel's valence edge is 0.37 eV below the median of 2 series of measurements (whose values span 0.5 eV), and the barrier for holes is 1.20 eV above the median of 2 series of measurements (whose values span 0.6 eV). In the check's Hf₀.₉Si₀.₁O₂ on Si, the insulator's conduction edge over the channel's valence edge is 0.25 eV below one group's measured value, and the barrier for holes is 0.63 eV above one group's measured value. This design may miss by another amount.", "this_stack": {"electron_barrier_ev": 1.133, "hole_barrier_ev": 3.973, "r2scan_gap_at_one_k_point_ev": 1.235}, "mean_of_all_stacks": {"electron_barrier_ev": 1.6, "hole_barrier_ev": 3.505, "percent_with_a_gap": 100.0}, "partly_crystallised": false, "strongest_bragg_peak_of_the_cations": 0.261, "mean_atom_of_the_channel_faces": {"bonds_to_insulator_anions": 2.062, "bonds_to_insulator_cations": 0.0, "bonds_along_the_face": 0.0, "share_with_under_four_bonds": 0.0}, "largest_force_left_ev_angstrom": 0.059, "quench_ps": 14.1, "structure_from_learned_potential": {"lattice_angstrom": [[10.88, 0.0, 0.0], [0.0, 10.88, 0.0], [0.0, 0.0, 30.864]], "sites_fractional": [["Si", 0.9737, 0.9705, 0.4454], ["Si", 0.2671, 0.245, 0.4427], ["Si", 0.0098, 0.524, 0.4391], ["Si", 0.2239, 0.7223, 0.441], ["Si", 0.5191, 0.0137, 0.4426], ["Si", 0.7211, 0.2314, 0.4435], ["Si", 0.4798, 0.4633, 0.4423], ["Si", 0.769, 0.7643, 0.4358], ["Si", 0.1197, 0.3658, 0.4017], ["Si", 0.3753, 0.1144, 0.3961], ["Si", 0.1205, 0.8717, 0.3988], ["Si", 0.3759, 0.6185, 0.4005], ["Si", 0.6238, 0.3703, 0.3956], ["Si", 0.8704, 0.121, 0.4016], ["Si", 0.6256, 0.8769, 0.3964], ["Si", 0.8779, 0.6279, 0.3918], ["Si", 0.9959, 0.246, 0.3555], ["Si", 0.246, 0.9949, 0.3533], ["Si", 0.0031, 0.7529, 0.3506], ["Si", 0.2474, 0.4941, 0.3551], ["Si", 0.4969, 0.246, 0.352], ["Si", 0.7503, 0.0017, 0.3529], ["Si", 0.4981, 0.7473, 0.3546], ["Si", 0.7484, 0.4982, 0.3522], ["Si", 0.125, 0.125, 0.3084], ["Si", 0.375, 0.375, 0.3084], ["Si", 0.125, 0.625, 0.3084], ["Si", 0.375, 0.875, 0.3084], ["Si", 0.625, 0.125, 0.3084], ["Si", 0.875, 0.375, 0.3084], ["Si", 0.625, 0.625, 0.3084], ["Si", 0.875, 0.875, 0.3084], ["Si", 0.0, 0.0, 0.2644], ["Si", 0.25, 0.25, 0.2644], ["Si", 0.0, 0.5, 0.2644], ["Si", 0.25, 0.75, 0.2644], ["Si", 0.5, 0.0, 0.2644], ["Si", 0.75, 0.25, 0.2644], ["Si", 0.5, 0.5, 0.2644], ["Si", 0.75, 0.75, 0.2644], ["Si", 0.125, 0.375, 0.2203], ["Si", 0.375, 0.125, 0.2203], ["Si", 0.125, 0.875, 0.2203], ["Si", 0.375, 0.625, 0.2203], ["Si", 0.625, 0.375, 0.2203], ["Si", 0.875, 0.125, 0.2203], ["Si", 0.625, 0.875, 0.2203], ["Si", 0.875, 0.625, 0.2203], ["Si", 0.0, 0.25, 0.1763], ["Si", 0.25, 0.0, 0.1763], ["Si", 0.0, 0.75, 0.1763], ["Si", 0.25, 0.5, 0.1763], ["Si", 0.5, 0.25, 0.1763], ["Si", 0.75, 0.0, 0.1763], ["Si", 0.5, 0.75, 0.1763], ["Si", 0.75, 0.5, 0.1763], ["Si", 0.125, 0.125, 0.1322], ["Si", 0.375, 0.375, 0.1322], ["Si", 0.125, 0.625, 0.1322], ["Si", 0.375, 0.875, 0.1322], ["Si", 0.625, 0.125, 0.1322], ["Si", 0.875, 0.375, 0.1322], ["Si", 0.625, 0.625, 0.1322], ["Si", 0.875, 0.875, 0.1322], ["Si", 0.9992, 0.0043, 0.0879], ["Si", 0.2493, 0.2506, 0.0858], ["Si", 1.0, 0.5038, 0.0857], ["Si", 0.2444, 0.7531, 0.0877], ["Si", 0.4997, 0.0037, 0.0871], ["Si", 0.7462, 0.2529, 0.0894], ["Si", 0.4951, 0.508, 0.0868], ["Si", 0.7478, 0.7466, 0.087], ["Si", 0.1194, 0.3738, 0.0407], ["Si", 0.3883, 0.1386, 0.0406], ["Si", 0.1231, 0.8828, 0.0423], ["Si", 0.3513, 0.619, 0.0428], ["Si", 0.6317, 0.3844, 0.0455], ["Si", 0.8673, 0.1275, 0.0458], ["Si", 0.6148, 0.8665, 0.0439], ["Si", 0.8738, 0.6279, 0.0397], ["Si", 0.9661, 0.2668, 0.9993], ["Si", 0.2768, 0.991, 0.0022], ["Si", 0.9727, 0.7824, 0.998], ["Si", 0.2628, 0.4497, 0.9882], ["Si", 0.501, 0.2924, 0.9954], ["Si", 0.7599, 0.9807, 0.0051], ["Si", 0.4589, 0.7625, 0.0008], ["Si", 0.7666, 0.4815, 0.9954], ["Y", 0.7288, 0.5158, 0.506], ["O", 0.3161, 0.3826, 0.6601], ["Y", 0.6846, 0.4798, 0.7788], ["O", 0.2625, 0.3973, 0.5514], ["O", 0.8605, 0.0906, 0.7815], ["O", 0.8292, 0.2925, 0.8588], ["O", 0.2179, 0.6913, 0.7805], ["O", 0.3295, 0.1884, 0.7701], ["O", 0.1974, 0.8093, 0.8954], ["O", 0.457, 0.7129, 0.841], ["O", 0.0871, 0.4459, 0.7999], ["O", 0.3798, 0.7401, 0.5752], ["Hf", 0.9686, 0.4058, 0.8502], ["O", 0.008, 0.7278, 0.8428], ["O", 0.603, 0.1862, 0.5469], ["Y", 0.6549, 0.3806, 0.9014], ["Y", 0.8556, 0.976, 0.6494], ["Hf", 0.7337, 0.1893, 0.8114], ["O", 0.2101, 0.9408, 0.5641], ["Hf", 0.2084, 0.0502, 0.8015], ["O", 0.2684, 0.7767, 0.4869], ["O", 0.6705, 0.0621, 0.8567], ["O", 0.392, 0.2013, 0.5889], ["O", 0.0114, 0.2537, 0.542], ["O", 0.506, 0.6118, 0.7594], ["Hf", 0.3073, 0.4195, 0.8914], ["O", 0.9551, 0.5446, 0.8921], ["Hf", 0.2456, 0.3122, 0.6069], ["O", 0.8494, 0.5262, 0.656], ["O", 0.0162, 0.1973, 0.9559], ["O", 0.466, 0.954, 0.4869], ["O", 0.9133, 0.0538, 0.5837], ["Hf", 0.0519, 0.9003, 0.8678], ["Hf", 0.1278, 0.8782, 0.7099], ["O", 0.5799, 0.1114, 0.7806], ["O", 0.6923, 0.6471, 0.5655], ["Hf", 0.1463, 0.4722, 0.6811], ["O", 0.0212, 0.8015, 0.6606], ["O", 0.0983, 0.3108, 0.7167], ["O", 0.3455, 0.4039, 0.8187], ["Hf", 0.6141, 0.745, 0.7241], ["O", 0.8665, 0.3709, 0.9824], ["O", 0.6105, 0.1309, 0.4551], ["O", 0.371, 0.8812, 0.9819], ["Hf", 0.8858, 0.6877, 0.6922], ["O", 0.5359, 0.8809, 0.893], ["O", 0.8786, 0.5463, 0.8092], ["Y", 0.4288, 0.2842, 0.5223], ["O", 0.8437, 0.443, 0.5639], ["O", 0.2408, 0.0488, 0.9541], ["O", 0.4746, 0.4911, 0.8963], ["Hf", 0.117, 0.641, 0.907], ["O", 0.699, 0.033, 0.9602], ["Hf", 0.3552, 0.5972, 0.8043], ["O", 0.4568, 0.9644, 0.5822], ["O", 0.2648, 0.188, 0.4915], ["Y", 0.4415, 0.055, 0.7292], ["O", 0.1244, 0.6144, 0.4539], ["Y", 0.0546, 0.4514, 0.5438], ["Y", 0.7564, 0.3506, 0.6789], ["Hf", 0.2114, 0.3359, 0.771], ["O", 0.0946, 0.1918, 0.7898], ["O", 0.7408, 0.8017, 0.8163], ["O", 0.1607, 0.0519, 0.8717], ["O", 0.0227, 0.7355, 0.9513], ["Y", 0.4485, 0.2181, 0.8267], ["O", 0.8875, 0.9408, 0.8846], ["Hf", 0.8481, 0.6083, 0.5975], ["O", 0.2434, 0.3302, 0.9516], ["O", 0.7974, 0.756, 0.6354], ["O", 0.2802, 0.4797, 0.738], ["O", 0.4961, 0.7008, 0.9551], ["Hf", 0.5682, 0.1233, 0.6061], ["O", 0.3734, 0.3556, 0.4511], ["Hf", 0.5553, 0.6689, 0.8963], ["O", 0.2355, 0.5729, 0.8609], ["Y", 0.5514, 0.9104, 0.8195], ["O", 0.3755, 0.0105, 0.833], ["O", 0.7031, 0.5165, 0.9495], ["O", 0.8123, 0.3136, 0.758], ["O", 0.1641, 0.1424, 0.6083], ["O", 0.5377, 0.6974, 0.6691], ["O", 0.1163, 0.3368, 0.8786], ["Hf", 0.9575, 0.1916, 0.7363], ["O", 0.6122, 0.3307, 0.8254], ["Hf", 0.3572, 0.8702, 0.5314], ["O", 0.4092, 0.4145, 0.9934], ["O", 0.8606, 0.173, 0.6827], ["Hf", 0.3093, 0.0273, 0.6176], ["O", 0.6711, 0.9744, 0.6224], ["O", 0.9407, 0.4957, 0.4847], ["O", 0.7746, 0.8532, 0.7126], ["Hf", 0.0635, 0.0832, 0.5508], ["O", 0.0228, 0.6381, 0.5778], ["O", 0.2299, 0.5455, 0.9459], ["Y", 0.1839, 0.736, 0.6112], ["O", 0.2419, 0.8993, 0.6569], ["O", 0.094, 0.4145, 0.6221], ["Hf", 0.7144, 0.9443, 0.906], ["Hf", 0.1633, 0.1933, 0.9189], ["O", 0.6915, 0.2532, 0.6224], ["O", 0.5598, 0.2672, 0.9482], ["Hf", 0.0487, 0.6219, 0.7814], ["Y", 0.8714, 0.8998, 0.7749], ["O", 0.7618, 0.3015, 0.4878], ["O", 0.5335, 0.4611, 0.4924], ["O", 0.8696, 0.8638, 0.4554], ["O", 0.0188, 0.561, 0.7186], ["O", 0.7279, 0.753, 0.9066], ["Y", 0.344, 0.9414, 0.9036], ["O", 0.5952, 0.4123, 0.7122], ["O", 0.3376, 0.2321, 0.8841], ["O", 0.0638, 0.9369, 0.8052], ["O", 0.0252, 0.0178, 0.4917], ["O", 0.2606, 0.9636, 0.7461], ["Y", 0.5879, 0.786, 0.6055], ["Y", 0.4353, 0.5197, 0.6932], ["O", 0.2399, 0.622, 0.6632], ["O", 0.7539, 0.6242, 0.7341], ["O", 0.9961, 0.7716, 0.7442], ["O", 0.52, 0.8807, 0.7498], ["O", 0.7058, 0.6812, 0.4719], ["Y", 0.8035, 0.2412, 0.5573], ["Hf", 0.8243, 0.6745, 0.8578], ["O", 0.4422, 0.0861, 0.6606], ["O", 0.6784, 0.5616, 0.857], ["O", 0.8661, 0.8849, 0.9863], ["O", 0.0132, 0.013, 0.7145]]}, "structure_after_r2scan": {"lattice_angstrom": [[10.88, 0.0, 0.0], [0.0, 10.88, 0.0], [0.0, 0.0, 30.864]], "sites_fractional": [["Si", 0.9744, 0.9707, 0.4447], ["Si", 0.2668, 0.2458, 0.4427], ["Si", 0.0125, 0.527, 0.4386], ["Si", 0.2261, 0.7224, 0.4415], ["Si", 0.5198, 0.0194, 0.4419], ["Si", 0.7218, 0.2338, 0.443], ["Si", 0.4809, 0.4626, 0.4417], ["Si", 0.7714, 0.7662, 0.4363], ["Si", 0.1197, 0.3669, 0.402], ["Si", 0.374, 0.116, 0.3959], ["Si", 0.1219, 0.8716, 0.3994], ["Si", 0.377, 0.6195, 0.401], ["Si", 0.6257, 0.3724, 0.3952], ["Si", 0.8703, 0.1207, 0.4019], ["Si", 0.6267, 0.8787, 0.3974], ["Si", 0.8791, 0.6301, 0.392], ["Si", 0.9959, 0.2462, 0.3554], ["Si", 0.2462, 0.9947, 0.353], ["Si", 0.0043, 0.7539, 0.3505], ["Si", 0.2484, 0.4946, 0.3553], ["Si", 0.4976, 0.2467, 0.3519], ["Si", 0.7505, 0.0016, 0.3528], ["Si", 0.4991, 0.7487, 0.3548], ["Si", 0.7502, 0.5, 0.352], ["Si", 0.125, 0.125, 0.3084], ["Si", 0.375, 0.375, 0.3084], ["Si", 0.125, 0.625, 0.3084], ["Si", 0.375, 0.875, 0.3084], ["Si", 0.625, 0.125, 0.3084], ["Si", 0.875, 0.375, 0.3084], ["Si", 0.625, 0.625, 0.3084], ["Si", 0.875, 0.875, 0.3084], ["Si", 0.0, 0.0, 0.2644], ["Si", 0.25, 0.25, 0.2644], ["Si", 0.0, 0.5, 0.2644], ["Si", 0.25, 0.75, 0.2644], ["Si", 0.5, 0.0, 0.2644], ["Si", 0.75, 0.25, 0.2644], ["Si", 0.5, 0.5, 0.2644], ["Si", 0.75, 0.75, 0.2644], ["Si", 0.125, 0.375, 0.2203], ["Si", 0.375, 0.125, 0.2203], ["Si", 0.125, 0.875, 0.2203], ["Si", 0.375, 0.625, 0.2203], ["Si", 0.625, 0.375, 0.2203], ["Si", 0.875, 0.125, 0.2203], ["Si", 0.625, 0.875, 0.2203], ["Si", 0.875, 0.625, 0.2203], ["Si", 0.0, 0.25, 0.1763], ["Si", 0.25, 0.0, 0.1763], ["Si", 0.0, 0.75, 0.1763], ["Si", 0.25, 0.5, 0.1763], ["Si", 0.5, 0.25, 0.1763], ["Si", 0.75, 0.0, 0.1763], ["Si", 0.5, 0.75, 0.1763], ["Si", 0.75, 0.5, 0.1763], ["Si", 0.125, 0.125, 0.1322], ["Si", 0.375, 0.375, 0.1322], ["Si", 0.125, 0.625, 0.1322], ["Si", 0.375, 0.875, 0.1322], ["Si", 0.625, 0.125, 0.1322], ["Si", 0.875, 0.375, 0.1322], ["Si", 0.625, 0.625, 0.1322], ["Si", 0.875, 0.875, 0.1322], ["Si", 0.0008, 0.0033, 0.0882], ["Si", 0.2502, 0.2497, 0.0858], ["Si", 0.0014, 0.5018, 0.0859], ["Si", 0.2463, 0.7513, 0.0877], ["Si", 0.501, 0.0028, 0.0871], ["Si", 0.7483, 0.2517, 0.0895], ["Si", 0.4962, 0.5064, 0.0871], ["Si", 0.7488, 0.7462, 0.0873], ["Si", 0.1205, 0.3719, 0.0403], ["Si", 0.3909, 0.139, 0.0404], ["Si", 0.1256, 0.8821, 0.0427], ["Si", 0.3548, 0.6179, 0.0419], ["Si", 0.6338, 0.3844, 0.0461], ["Si", 0.8706, 0.1269, 0.0458], ["Si", 0.618, 0.8669, 0.0436], ["Si", 0.8759, 0.6272, 0.0403], ["Si", 0.9669, 0.2668, 0.9991], ["Si", 0.2788, 0.9908, 0.0031], ["Si", 0.9775, 0.7799, 0.9993], ["Si", 0.2693, 0.4528, 0.9914], ["Si", 0.5071, 0.2908, 0.9957], ["Si", 0.7661, 0.9792, 0.0058], ["Si", 0.4633, 0.7636, 0.0016], ["Si", 0.7679, 0.4823, 0.9965], ["Y", 0.7324, 0.5159, 0.505], ["O", 0.3326, 0.3968, 0.6561], ["Y", 0.6985, 0.4793, 0.7794], ["O", 0.2716, 0.4004, 0.5484], ["O", 0.8737, 0.0904, 0.7817], ["O", 0.8421, 0.2927, 0.859], ["O", 0.2306, 0.6849, 0.7814], ["O", 0.3415, 0.1892, 0.771], ["O", 0.2046, 0.8091, 0.8956], ["O", 0.4692, 0.7128, 0.8439], ["O", 0.1006, 0.4475, 0.7999], ["O", 0.3861, 0.7439, 0.5767], ["Hf", 0.9804, 0.4071, 0.8498], ["O", 0.0187, 0.7276, 0.8402], ["O", 0.6159, 0.1841, 0.5471], ["Y", 0.6701, 0.3771, 0.9028], ["Y", 0.8707, 0.9774, 0.6474], ["Hf", 0.746, 0.1887, 0.8117], ["O", 0.2207, 0.9473, 0.5627], ["Hf", 0.2206, 0.0516, 0.8014], ["O", 0.275, 0.7774, 0.4872], ["O", 0.6891, 0.0604, 0.857], ["O", 0.4061, 0.2074, 0.5886], ["O", 0.0208, 0.2599, 0.5402], ["O", 0.5194, 0.6098, 0.7614], ["Hf", 0.3166, 0.4182, 0.8949], ["O", 0.9661, 0.5467, 0.8911], ["Hf", 0.2584, 0.3206, 0.6041], ["O", 0.8577, 0.5288, 0.6545], ["O", 0.0178, 0.1991, 0.9551], ["O", 0.4699, 0.9612, 0.4872], ["O", 0.9295, 0.0581, 0.5827], ["Hf", 0.0635, 0.8992, 0.8661], ["Hf", 0.1407, 0.8786, 0.7086], ["O", 0.5914, 0.1117, 0.7819], ["O", 0.6959, 0.6462, 0.5663], ["Hf", 0.1602, 0.4762, 0.6804], ["O", 0.0275, 0.8102, 0.6592], ["O", 0.1098, 0.3122, 0.7161], ["O", 0.3556, 0.4047, 0.8184], ["Hf", 0.626, 0.7451, 0.7266], ["O", 0.8653, 0.37, 0.9817], ["O", 0.6043, 0.1413, 0.4564], ["O", 0.3742, 0.8817, 0.983], ["Hf", 0.895, 0.6897, 0.6907], ["O", 0.5478, 0.8878, 0.8943], ["O", 0.8902, 0.5467, 0.8084], ["Y", 0.441, 0.2772, 0.5191], ["O", 0.8518, 0.4447, 0.5633], ["O", 0.2436, 0.0472, 0.9545], ["O", 0.4873, 0.4859, 0.8961], ["Hf", 0.1269, 0.6405, 0.9084], ["O", 0.709, 0.0343, 0.9606], ["Hf", 0.3675, 0.5968, 0.8077], ["O", 0.4672, 0.9673, 0.5821], ["O", 0.2663, 0.1865, 0.4918], ["Y", 0.4536, 0.0558, 0.7296], ["O", 0.1266, 0.6152, 0.4563], ["Y", 0.0638, 0.457, 0.541], ["Y", 0.7706, 0.3515, 0.6784], ["Hf", 0.2232, 0.3372, 0.7704], ["O", 0.1066, 0.1933, 0.7897], ["O", 0.7487, 0.7973, 0.8129], ["O", 0.1692, 0.0525, 0.8713], ["O", 0.0315, 0.7302, 0.9532], ["Y", 0.4588, 0.2212, 0.8282], ["O", 0.8958, 0.9243, 0.882], ["Hf", 0.8555, 0.6095, 0.596], ["O", 0.2469, 0.3286, 0.9533], ["O", 0.8078, 0.7578, 0.634], ["O", 0.2924, 0.4757, 0.7354], ["O", 0.4983, 0.7041, 0.9549], ["Hf", 0.5804, 0.1251, 0.6061], ["O", 0.375, 0.3545, 0.4514], ["Hf", 0.5676, 0.6616, 0.8987], ["O", 0.25, 0.5728, 0.8631], ["Y", 0.5637, 0.9124, 0.821], ["O", 0.3858, 0.0105, 0.8336], ["O", 0.7043, 0.5203, 0.9503], ["O", 0.8259, 0.3135, 0.7587], ["O", 0.1775, 0.151, 0.6059], ["O", 0.5514, 0.6998, 0.6711], ["O", 0.1265, 0.3389, 0.879], ["Hf", 0.9697, 0.1917, 0.7362], ["O", 0.6245, 0.3298, 0.8261], ["Hf", 0.3656, 0.8711, 0.5308], ["O", 0.4164, 0.4125, 0.9917], ["O", 0.8715, 0.1731, 0.6829], ["Hf", 0.32, 0.0344, 0.6162], ["O", 0.6836, 0.9761, 0.6222], ["O", 0.9416, 0.4978, 0.4841], ["O", 0.7853, 0.8519, 0.7122], ["Hf", 0.0772, 0.0902, 0.5477], ["O", 0.0306, 0.6411, 0.577], ["O", 0.2385, 0.5436, 0.9468], ["Y", 0.1901, 0.7423, 0.6102], ["O", 0.2494, 0.9076, 0.6553], ["O", 0.1069, 0.4194, 0.6213], ["Hf", 0.7254, 0.9427, 0.9072], ["Hf", 0.1689, 0.1938, 0.9201], ["O", 0.7038, 0.2552, 0.6224], ["O", 0.5687, 0.2657, 0.9486], ["Hf", 0.0585, 0.6213, 0.7803], ["Y", 0.8851, 0.9001, 0.7735], ["O", 0.7665, 0.3017, 0.4876], ["O", 0.5373, 0.4582, 0.4918], ["O", 0.8713, 0.8651, 0.457], ["O", 0.0276, 0.5598, 0.7173], ["O", 0.736, 0.751, 0.9061], ["Y", 0.3532, 0.9402, 0.905], ["O", 0.6094, 0.4106, 0.7128], ["O", 0.3462, 0.2325, 0.8854], ["O", 0.0781, 0.9361, 0.8036], ["O", 0.0281, 0.0216, 0.4906], ["O", 0.2719, 0.9659, 0.7454], ["Y", 0.5973, 0.788, 0.6061], ["Y", 0.4527, 0.5194, 0.694], ["O", 0.2383, 0.6369, 0.6654], ["O", 0.7669, 0.6226, 0.7333], ["O", 0.0096, 0.771, 0.7426], ["O", 0.5311, 0.8821, 0.7511], ["O", 0.7084, 0.6834, 0.473], ["Y", 0.815, 0.2427, 0.5562], ["Hf", 0.8343, 0.6781, 0.8566], ["O", 0.4523, 0.0887, 0.6607], ["O", 0.6935, 0.5587, 0.8574], ["O", 0.8706, 0.8818, 0.9857], ["O", 0.0249, 0.0133, 0.7151]]}, "definitions": "The barrier for holes is the channel's valence edge less the insulator's, and that for electrons is the insulator's conduction edge less the channel's. By our own rule, the glass's valence edge passes over one filled level for every 20 anions, which in oxides usually puts it 0.2 to 0.7 eV under the highest, and with nitrogen can put it further. Its conduction edge passes over up to as many empty levels that are spread over fewer than ten atoms.", "run_times": ["r²SCAN and HSE06 on the channel's crystal in our DFT code (8 atoms): 26 s on 16 vCPUs (Intel Xeon).", "melt, quench and vibrations of the glass with PET-MAD, 6 runs (98 atoms): 840 to 2,574 s each on 4 vCPUs (AMD EPYC, Intel Xeon).", "r²SCAN relaxation of the glass in our DFT code, 6 runs (98 atoms): 110 to 1,325 s each on 16 vCPUs (AMD EPYC, Intel Xeon).", "levels of the glass in our DFT code, once with HSE06 and twice with dielectric-dependent PBE0, 6 runs (98 atoms): 412 to 1,794 s each on 16 vCPUs (AMD EPYC, Intel Xeon).", "melt and quench of the insulator on the channel with PET-MAD, 10 runs (216 atoms): 438 to 1,717 s each on 16 vCPUs (AMD EPYC, Intel Xeon).", "r²SCAN relaxation of the stack in our DFT code, 10 runs (216 atoms): 121 to 607 s each on 16 vCPUs (AMD EPYC, Intel Xeon)."]}